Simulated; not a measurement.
{"material": "amorphous SiO₂/largely crystalline HfO₂ with an oxide layer of 50% Sc and 50% Sr", "family": "dipole layers between amorphous silica and largely crystalline hafnia", "design": {"dopant": "Sr", "codopant": "Sc", "share": 50}, "added_cations_1e14_per_cm2": {"Sc": 3.63, "Sr": 3.63}, "method": "Learned potentials made this structure. NEP89 quenched the two films, and PET-MAD relaxed them, and then, with every mass set to 25 u, melted the middle of the stack at 5000 K, held it at 3200 K for 4.5 ps, cooled it to 1400 K in 9 ps and then to 100 K, and relaxed it. r²SCAN at 500 eV (PAW, Γ point, dipole correction) then relaxed it for up to 12 steps, towards 0.12 eV/Å. Atoms tagged 0 stayed where the potentials put them, and those tagged 2 moved as one body. The undoped stacks' and crystalline oxides' values were calculated beforehand in the DFT code, with the same PAW files. A threshold shift is the vacuum step of a blank, which is the same stack with a layer of HfO₂, less this stack's.", "check_against_measurements": "This method missed its check: for six elements, differences between mean shifts were 0.32 V off, where 0.25 was allowed and predicting no change gives 0.44. That supports a large change's direction, and not its size. The other quantities are unchecked. Measured with Sc alone, in other stacks: −0.05 V for a whole film of its oxide, with fixed charge taken out (Adachi et al., ECS Transactions 11(4), 157, 2007). Measured with Sr alone, in other stacks: the most negative of five caps of unknown dose (Kirsch et al., Applied Physics Letters, 2008), whose shifts were 0.25 to 0.6 V in size (Sivasubramani et al., VLSI Symposium 2007).", "limits": "There is no silicon channel, gate metal or fixed charge, and the layer was put at the interface by hand. The potentials have no explicit long-range electrostatics. PET-MAD's energies favour large dipoles more than r²SCAN's do, so it probably exaggerates differences between layers. The slab's free faces can set its gap. The melt's height is fixed by an assumed volume for each oxide, which the added thickness mostly repeats.", "note": "This is one small glass. Its step scatters from glass to glass by 0.6 to 1.2 V, depending on the layer, so only the mean of many is a prediction. A state's shares are as the DFT code divides it among the atoms, and another division would give other shares.", "zero_of_the_shifts": "The blank only adds HfO₂ to HfO₂, which should shift nothing, yet its vacuum step lies 0.26 ± 0.05 V from that of the stack with no layer, for an unknown cause. So the zero of these shifts is unsure by about that much, and those from the blank were mostly more negative than the measured ones.", "threshold_shift_of_all_cells_V": {"mean": -0.715, "standard_error": 0.079, "cells": 128, "mean_from_the_stack_with_no_layer": -0.45}, "r2SCAN": {"vacuum_step_hafnia_less_silica_eV": -0.991, "slab_gap_eV": 3.947, "highest_filled_state_shares": {"O": 0.94, "Si": 0.0, "Hf": 0.05, "Sc": 0.01, "Sr": 0.0}, "lowest_empty_state_shares": {"O": 0.38, "Si": 0.01, "Hf": 0.35, "Sc": 0.25, "Sr": 0.01}, "threshold_shift_V": -0.635, "largest_force_left_eV_per_angstrom": 0.1, "dopants": {"Sc": {"effective_coordination_number": 4.85, "oxygen_bond_angstrom": 2.063, "share_of_its_oxygens_on_Si": 0.22, "share_of_its_oxygens_on_Hf": 0.89}, "Sr": {"effective_coordination_number": 5.3, "oxygen_bond_angstrom": 2.597, "share_of_its_oxygens_on_Si": 0.59, "share_of_its_oxygens_on_Hf": 0.59}}, "Si_O_Si_bridges": 41, "oxygens_on_one_Si": 15, "O_O_bonds": 0}, "structure_from_the_learned_potentials": {"cell_angstrom": [10.5, 10.5, 29.0], "elements": "O Si O O O O O O O O O O O Si Si Si O O Si Si O O O O Si Si O Si Si O Si O Si O O O O Si O Si Si O O O Si O O O O O Si O O O O O O O Si O Si O Si O O Si Si Si Si O O O O Hf O O O Hf O O O Hf O O Hf O O Hf Hf O O Hf O O O O Hf O O O O Hf Hf O Hf O Hf Hf O Hf O O O Hf O O Hf O O Hf O O O Hf Hf O Hf O O O O Hf Hf O O Hf O O O O O Hf O O O O Sc O O O Sc O O O Sr Sc O O Sr Sr Sr Sc", "tags": "100110001110111100110010000011100110110001111101011010011110000111001100121121222111221122211111122121222221211212221121221121112212211221112221111111111111111111", "positions_angstrom": [[7.737, 9.037, 12.082], [8.002, 7.991, 6.136], [7.133, 3.147, 7.507], [7.838, 6.628, 9.605], [1.493, 6.353, 10.866], [8.863, 3.274, 5.599], [6.727, 7.056, 5.75], [1.797, 2.548, 8.586], [10.147, 7.836, 12.249], [5.123, 7.105, 14.759], [4.536, 5.076, 12.9], [3.029, 1.208, 6.672], [9.984, 10.372, 12.134], [6.414, 10.016, 12.045], [8.763, 4.524, 12.999], [3.279, 3.302, 18.915], [7.755, 9.486, 5.474], [6.931, 1.698, 5.25], [4.757, 4.395, 11.445], [2.494, 9.863, 15.824], [6.109, 5.636, 7.882], [7.339, 0.576, 7.611], [0.659, 4.22, 9.779], [2.779, 5.827, 8.488], [5.842, 5.8, 6.295], [6.678, 1.872, 8.378], [9.803, 2.257, 8.055], [6.895, 0.259, 6.052], [4.628, 9.131, 9.711], [9.727, 5.329, 11.969], [0.418, 6.418, 12.132], [10.271, 7.116, 8.267], [10.006, 3.238, 6.736], [2.926, 0.784, 15.138], [5.317, 2.874, 11.439], [5.298, 10.439, 6.054], [5.668, 5.361, 10.49], [7.19, 2.423, 11.516], [10.113, 4.796, 7.182], [2.876, 5.554, 6.888], [8.895, 7.682, 8.926], [7.144, 2.144, 9.876], [7.415, 3.888, 12.341], [5.782, 10.033, 10.504], [9.28, 9.029, 11.596], [8.959, 2.236, 11.576], [8.03, 8.326, 7.721], [3.227, 4.319, 10.681], [1.516, 6.285, 6.303], [5.407, 9.417, 13.156], [10.33, 1.424, 11.787], [4.183, 9.732, 8.22], [6.859, 1.043, 12.361], [0.881, 2.665, 6.087], [4.234, 6.1, 6.164], [9.319, 8.816, 9.988], [1.185, 1.849, 12.549], [3.384, 9.198, 10.707], [2.05, 5.163, 9.88], [3.01, 3.944, 6.695], [10.464, 6.344, 6.844], [6.355, 4.455, 5.48], [4.367, 0.51, 7.258], [0.409, 2.761, 16.283], [0.429, 1.412, 10.237], [6.237, 6.339, 9.346], [2.219, 2.569, 7.006], [7.271, 3.165, 5.894], [0.35, 2.677, 9.26], [5.326, 7.684, 9.434], [9.401, 7.14, 5.837], [5.075, 1.674, 8.16], [7.904, 2.93, 16.058], [9.091, 10.031, 23.322], [9.27, 9.586, 18.361], [0.004, 7.212, 19.802], [5.59, 8.568, 21.928], [8.83, 0.598, 19.62], [2.091, 0.791, 21.742], [2.092, 3.316, 21.93], [7.341, 0.825, 23.698], [4.911, 5.152, 15.059], [4.364, 4.487, 18.952], [2.119, 7.365, 17.404], [7.34, 7.449, 22.218], [3.839, 6.076, 23.689], [7.15, 4.791, 19.416], [4.552, 1.515, 16.197], [2.091, 10.033, 23.323], [3.842, 8.883, 23.749], [9.089, 0.785, 21.739], [3.564, 8.366, 18.468], [8.762, 6.959, 17.782], [8.915, 1.789, 18.086], [1.769, 9.192, 19.286], [3.778, 2.183, 20.1], [5.606, 0.958, 19.64], [3.841, 0.825, 23.693], [2.091, 8.566, 21.931], [10.483, 5.663, 15.959], [5.592, 6.042, 21.737], [5.5, 6.034, 19.57], [3.841, 2.2, 22.222], [9.091, 3.311, 21.933], [5.591, 4.785, 23.318], [7.338, 3.635, 23.748], [3.839, 7.452, 22.22], [0.251, 2.873, 18.247], [7.34, 8.883, 23.745], [1.578, 6.799, 15.464], [3.956, 9.491, 16.612], [0.342, 3.632, 23.748], [7.342, 1.995, 20.151], [5.592, 10.034, 23.322], [9.092, 8.562, 21.93], [0.338, 6.073, 23.698], [8.961, 5.954, 19.539], [5.467, 7.5, 18.118], [9.094, 6.035, 21.737], [0.357, 8.379, 18.038], [2.085, 6.04, 21.739], [3.841, 3.635, 23.748], [0.351, 1.487, 19.83], [9.468, 3.998, 15.615], [0.34, 7.446, 22.223], [9.398, 4.33, 18.237], [7.113, 3.525, 17.805], [3.912, 7.252, 20.108], [0.341, 8.882, 23.75], [7.34, 6.076, 23.69], [6.15, 4.848, 16.695], [2.09, 4.784, 23.321], [7.34, 2.198, 22.224], [4.514, 3.077, 15.088], [4.12, 10.16, 19.305], [0.341, 2.197, 22.222], [5.591, 3.317, 21.928], [7.439, 8.587, 16.104], [2.998, 5.367, 15.489], [10.382, 8.157, 15.955], [5.593, 0.791, 21.741], [9.091, 4.783, 23.322], [0.339, 0.823, 23.694], [7.364, 7.249, 20.042], [6.988, 10.09, 19.266], [1.332, 10.071, 16.925], [5.622, 8.98, 15.215], [1.347, 6.289, 13.441], [9.772, 3.46, 13.768], [6.088, 0.442, 15.618], [7.341, 8.386, 18.214], [1.768, 3.841, 19.117], [3.071, 2.168, 17.731], [5.742, 2.048, 17.929], [3.051, 1.271, 10.93], [2.259, 0.526, 19.65], [2.346, 8.629, 14.753], [8.352, 5.466, 14.318], [2.05, 3.066, 14.426], [3.631, 7.655, 12.702], [8.519, 0.462, 16.006], [8.803, 7.073, 15.741]]}, "structure_after_r2SCAN": {"cell_angstrom": [10.5, 10.5, 29.0], "elements": "O Si O O O O O O O O O O O Si Si Si O O Si Si O O O O Si Si O Si Si O Si O Si O O O O Si O Si Si O O O Si O O O O O Si O O O O O O O Si O Si O Si O O Si Si Si Si O O O O Hf O O O Hf O O O Hf O O Hf O O Hf Hf O O Hf O O O O Hf O O O O Hf Hf O Hf O Hf Hf O Hf O O O Hf O O Hf O O Hf O O O Hf Hf O Hf O O O O Hf Hf O O Hf O O O O O Hf O O O O Sc O O O Sc O O O Sr Sc O O Sr Sr Sr Sc", "tags": "100110001110111100110010000011100110110001111101011010011110000111001100121121222111221122211111122121222221211212221121221121112212211221112221111111111111111111", "positions_angstrom": [[7.728, 9.055, 12.104], [8.002, 7.991, 6.136], [7.133, 3.147, 7.507], [7.812, 6.652, 9.612], [1.422, 6.371, 10.787], [8.863, 3.274, 5.599], [6.727, 7.056, 5.75], [1.797, 2.548, 8.586], [10.108, 7.802, 12.247], [4.835, 7.073, 14.65], [4.463, 5.076, 12.828], [3.029, 1.208, 6.672], [10.018, 10.325, 12.136], [6.355, 9.964, 11.989], [8.608, 4.593, 12.828], [2.878, 3.259, 18.618], [7.755, 9.486, 5.474], [6.931, 1.698, 5.25], [4.703, 4.369, 11.397], [2.219, 9.834, 15.623], [6.109, 5.636, 7.882], [7.339, 0.576, 7.611], [0.627, 4.215, 9.761], [2.779, 5.827, 8.488], [5.842, 5.8, 6.295], [6.678, 1.872, 8.378], [9.803, 2.257, 8.055], [6.895, 0.259, 6.052], [4.608, 9.118, 9.69], [9.561, 5.363, 11.766], [0.314, 6.363, 12.022], [10.271, 7.116, 8.267], [10.006, 3.238, 6.736], [2.645, 0.733, 14.892], [5.214, 2.828, 11.396], [5.298, 10.439, 6.054], [5.639, 5.319, 10.452], [7.098, 2.362, 11.504], [10.113, 4.796, 7.182], [2.876, 5.554, 6.888], [8.895, 7.682, 8.926], [7.116, 2.118, 9.876], [7.309, 3.874, 12.19], [5.808, 9.991, 10.433], [9.269, 9.016, 11.595], [8.832, 2.103, 11.649], [8.03, 8.326, 7.721], [3.172, 4.327, 10.655], [1.516, 6.285, 6.303], [5.292, 9.308, 13.001], [10.256, 1.396, 11.779], [4.183, 9.732, 8.22], [6.701, 1.004, 12.371], [0.881, 2.665, 6.087], [4.234, 6.1, 6.164], [9.314, 8.817, 9.989], [1.07, 1.888, 12.551], [3.368, 9.215, 10.689], [2.014, 5.157, 9.844], [3.01, 3.944, 6.695], [10.464, 6.344, 6.844], [6.355, 4.455, 5.48], [4.367, 0.51, 7.258], [-0.054, 2.693, 16.093], [0.359, 1.422, 10.24], [6.218, 6.329, 9.346], [2.219, 2.569, 7.006], [7.271, 3.165, 5.894], [0.351, 2.668, 9.251], [5.267, 7.647, 9.438], [9.401, 7.14, 5.837], [5.075, 1.674, 8.16], [7.499, 2.988, 15.819], [8.651, 9.95, 23.04], [8.924, 9.549, 18.144], [-0.396, 7.144, 19.599], [5.151, 8.486, 21.646], [8.4, 0.54, 19.359], [1.651, 0.709, 21.46], [1.652, 3.234, 21.648], [6.902, 0.743, 23.416], [4.655, 5.13, 14.996], [3.949, 4.445, 18.72], [1.768, 7.311, 17.234], [6.9, 7.368, 21.936], [3.4, 5.994, 23.408], [6.778, 4.722, 19.26], [4.26, 1.515, 15.913], [1.652, 9.951, 23.041], [3.402, 8.802, 23.468], [8.649, 0.704, 21.457], [3.209, 8.327, 18.237], [8.442, 6.947, 17.535], [8.459, 1.752, 17.827], [1.364, 9.099, 19.116], [3.336, 2.115, 19.79], [5.172, 0.895, 19.37], [3.402, 0.744, 23.411], [1.652, 8.484, 21.649], [10.204, 5.668, 15.815], [5.152, 5.96, 21.455], [5.122, 5.968, 19.255], [3.401, 2.119, 21.941], [8.651, 3.229, 21.652], [5.151, 4.703, 23.037], [6.898, 3.554, 23.466], [3.4, 7.37, 21.938], [-0.179, 2.828, 18.036], [6.9, 8.802, 23.463], [1.319, 6.764, 15.307], [3.676, 9.462, 16.405], [-0.098, 3.551, 23.466], [6.907, 1.968, 19.857], [5.152, 9.952, 23.04], [8.653, 8.481, 21.648], [-0.102, 5.992, 23.416], [8.542, 5.92, 19.293], [5.102, 7.484, 17.845], [8.655, 5.953, 21.455], [-0.006, 8.302, 17.847], [1.646, 5.958, 21.458], [3.402, 3.553, 23.466], [-0.098, 1.434, 19.581], [9.091, 4.056, 15.472], [-0.099, 7.364, 21.942], [8.983, 4.29, 17.984], [6.812, 3.396, 17.691], [3.539, 7.175, 19.831], [-0.098, 8.8, 23.468], [6.901, 5.995, 23.408], [5.825, 4.829, 16.664], [1.651, 4.702, 23.039], [6.9, 2.116, 21.942], [4.24, 3.081, 14.82], [3.682, 10.121, 19.065], [-0.098, 2.116, 21.94], [5.151, 3.236, 21.646], [7.161, 8.606, 15.883], [2.746, 5.34, 15.441], [10.113, 8.166, 15.738], [5.154, 0.71, 21.459], [8.651, 4.701, 23.04], [-0.101, 0.741, 23.412], [6.964, 7.208, 19.759], [6.578, 10.039, 19.013], [1.1, 10.04, 16.776], [5.33, 8.945, 15.061], [1.205, 6.086, 13.324], [9.608, 3.58, 13.652], [5.787, 0.424, 15.363], [6.988, 8.359, 17.961], [1.358, 3.764, 18.849], [2.747, 2.247, 17.338], [5.373, 1.966, 17.673], [3.058, 1.218, 11.158], [1.805, 0.434, 19.385], [2.077, 8.576, 14.574], [8.109, 5.543, 14.099], [1.723, 3.161, 14.428], [3.497, 7.54, 12.556], [8.174, 0.527, 15.652], [8.53, 7.135, 15.492]]}, "run_times": ["melt and quench of 2 cells with the learned potential PET-MAD, 64 runs (162 atoms): 1,805 to 4,701 s each on 4 vCPUs (AMD EPYC, Intel Xeon).", "r²SCAN relaxation, 128 runs (162 atoms): 118 to 1,779 s each on 16 vCPUs (AMD EPYC, Intel Xeon).", "HSE06 single point, 4 runs (162 atoms): 430 to 992 s each on 16 vCPUs (AMD EPYC, Intel Xeon)."]}